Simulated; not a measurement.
{"formula": "Ta3Nb13", "space_group": "Amm2", "property": "relaxed structure and formation energy", "method": {"name": "r²SCAN", "program": "dft", "known_error": "On alloys and other crystals with few anions or none in our tests, it missed measured formation enthalpies by 0.05 eV per atom and volumes by 1.5% on average. Its competing phases and elements may have used any of our builds. Put on one zero, their energies agreed within 0.13 meV per atom in nine of ten, but about one magnetic run in fifty ended in another state."}, "notes": ["A learned potential took the relaxation's first steps, and DFT finished it. No distortion of lower symmetry was looked for, except any that an order of spins or orbitals brings, so the crystal may be unstable against one.", "The values with spin–orbit coupling rest on a further run, with no atom moved. All the others leave it out.", "The hull is built from a list of measured and predicted phases of these elements, in the same method. Most of those were relaxed by a learned potential and then loosely by DFT, which in a few left the potential's cell as it was.", "In our tests the cohesive energies of 22 transition metals missed by 0.4 eV per atom on average, and a compound carries its elements' errors in proportion.", "The states at the Fermi level are averaged over about 0.1 eV.", "A label such as Ta1 counts that element's sites, in the structure's order.", "The formation energy is relative to bcc Ta and bcc Nb.", "Our list of phases has no other structure of this formula, so none was compared."], "structure": {"cell": {"a": 6.597, "b": 9.349, "c": 9.351}, "sites": [["Ta", "2a", 0, 0, 0], ["Ta", "4c", 0.2501, 0, 0.2506], ["Nb", "2a", 0, 0, 0.5009], ["Nb", "2b", 0.5, 0, -0.0001], ["Nb", "2b", 0.5, 0, 0.501], ["Nb", "4c", 0.2503, 0, 0.7501], ["Nb", "4d", 0, 0.2495, 0.7504], ["Nb", "4e", 0.5, 0.2495, 0.7504], ["Nb", "8f", 0.2503, 0.2498, 0.5004]], "relaxed_in": "r²SCAN", "before_relaxation": {"source": "a calculated one from the Alexandria database", "space_group": "Amm2", "cell": {"a": 6.624, "b": 9.371, "c": 9.375}, "sites": [["Ta", "2a", 0, 0, 0], ["Ta", "4c", 0.2501, 0, 0.2503], ["Nb", "2a", 0, 0, 0.5004], ["Nb", "2b", 0.5, 0, 0], ["Nb", "2b", 0.5, 0, 0.5005], ["Nb", "4c", 0.2501, 0, 0.7501], ["Nb", "4d", 0, 0.2497, 0.7502], ["Nb", "4e", 0.5, 0.2498, 0.7502], ["Nb", "8f", 0.2501, 0.2499, 0.5002]]}}, "values": {"formation_energy_eV_per_atom": -0.003, "energy_above_hull_meV_per_atom": 0, "cohesive_energy_eV_per_atom": 6.72, "band_gap_eV": 0.0, "states_at_fermi_level_per_eV_per_atom": 1.35, "unenhanced_sommerfeld_coefficient_mJ_per_K2_per_mol_of_atoms": 3.18, "density_g_per_cm3": 10.08, "volume_Å3_per_atom": 18.02, "magnetic_order": "none", "formation_energy_with_spin_orbit_eV_per_atom": -0.004, "band_gap_with_spin_orbit_eV": 0.0, "states_at_fermi_level_with_spin_orbit_per_eV_per_atom": 1.36, "dimensions_of_bonding": 3, "is_polar": true, "nearest_neighbours_Å": {"Nb–Nb": 2.85, "Ta–Nb": 2.86}, "neighbours": {"Ta1": "12 Nb (6 at 2.86, 4 at 3.30 and 2 at 3.31 Å) and 2 Ta at 2.87 Å", "Ta2": "11 Nb (7 at 2.86 to 2.87 and 4 at 3.30 to 3.31 Å) and 3 Ta (1 at 2.87 and 2 at 3.30 Å)", "Nb1, Nb3 and Nb6": "12 Nb (6 at 2.85 to 2.86 and 6 at 3.30 to 3.31 Å) and 2 Ta at 2.86 Å", "Nb2 and Nb5": "10 Nb (6 at 2.86 and 4 at 3.30 to 3.31 Å) and 4 Ta (2 at 2.86 to 2.87 and 2 at 3.30 to 3.31 Å)", "Nb4": "13 Nb (7 at 2.85 to 2.86 and 6 at 3.29 to 3.31 Å) and 1 Ta at 2.86 Å", "Nb7": "11 Nb (7 at 2.86 and 4 at 3.29 to 3.31 Å) and 3 Ta (1 at 2.86, 1 at 3.30 and 1 at 3.31 Å)"}, "lowest_mixture_of_other_formulas": [{"formula": "TaNb15", "space_group": "Cmmm", "share_of_atoms": 0.63, "formation_energy_eV_per_atom": -0.001, "structure_is_by_analogy": true}, {"formula": "Ta2Nb3", "space_group": "C2/m", "share_of_atoms": 0.37, "formation_energy_eV_per_atom": -0.005, "structure_is_by_analogy": true}], "energy_above_that_mixture_meV_per_atom": 0}, "notes_on_the_results": {"notes": ["The relaxed crystal is itself among the listed phases, one from Alexandria.", "No lower state came from starting with parallel or opposed spins."]}, "run_times": {"relaxation_and_ground_state": ["The learned potential PET-MAD, first guess at the structure, which DFT may not use (16 atoms): 10 s on 4 vCPUs (AMD EPYC).", "r²SCAN single point, 3 runs (16 atoms): from 20 s (108 k-points, light settings) to 32 s (108 k-points, spin-polarised, light settings) on 4 vCPUs, summing to 81 s.", "r²SCAN single point, 11 runs (16 atoms): from 16 s to 31 s (both of those: 108 k-points, spin-polarised, light settings) on 16 vCPUs, summing to 3.7 min.", "r²SCAN relaxation, 2 runs (16 atoms, 5 steps): 39 s (128 k-points) and 1.7 min (320 k-points) on 4 vCPUs.", "r²SCAN single point with band energies (16 atoms, 144 k-points, bands at 140 k-points): 28 s on 16 vCPUs (AMD EPYC).", "r²SCAN single point with density of states (16 atoms, 54 k-points, 432-point k-mesh for the density of states): 31 s on 4 vCPUs (Intel Xeon 6975P-C).", "r²SCAN+SOC single point with density of states (16 atoms, 54 k-points, 432-point k-mesh for the density of states): 5 s on one H100 GPU.", "Together these used 84 vCPU-minutes and 5 s of an H100."]}}